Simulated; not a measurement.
{"formula": "Ti4Ta2Si3C3", "space_group": "C2/c", "property": "plasma frequency and Fermi velocity", "method": {"name": "r²SCAN", "program": "The DFT code and BoltzTraP2 26.3.1", "known_error": "In our tests on 28 metals, its plasma frequencies missed the measured ones by 13% in the median and were mostly too high, most of all in the magnets Fe and FeSn, at 1.7 and 2.6 times the measured."}, "notes": ["BoltzTraP2 interpolated the bands from 3984 irreducible k-points. The sums over the Fermi surface are at 300 K, without spin–orbit coupling. The plasma frequency is Drude's, unscreened. All electrons are taken to have one mean free path λ, which isn't calculated. Correlations that make electrons heavier are left out."], "structure": {"cell": {"a": 9.211, "b": 5.319, "c": 13.15, "beta": 103.53}, "sites": [["Ti", "8f", 0.1142, 0.082, 0.0926], ["Ti", "8f", 0.2184, 0.0841, 0.4074], ["Ta", "8f", 0.0519, 0.4159, 0.9037], ["Si", "4e", 0, 0.9336, 0.25], ["Si", "8f", 0.1751, 0.4084, 0.2499], ["C", "4c", 0.25, 0.25, 0], ["C", "8f", 0.0835, 0.2496, 0.5]], "relaxed_in": "r²SCAN", "starting_structure": "a calculated one from the Open Quantum Materials Database"}, "values": {"plasma_frequency_eV": 4.8, "rms_fermi_velocity_1e5_m_per_s": 5.69, "resistivity_times_mean_free_path_1e-16_ohm_m2": 13.2, "lowest_plasma_frequency_eV": 3.85, "highest_plasma_frequency_eV": 5.22, "resistivity_times_mean_free_path_along_best_axis_1e-16_ohm_m2": 11.7, "resistivity_times_mean_free_path_along_worst_axis_1e-16_ohm_m2": 17.5}, "ground_state": {"method": "r²SCAN", "program": "dft", "energy_above_hull_meV_per_atom": 42, "magnetic_order": "none"}, "notes_on_the_results": {"notes": ["The plasma frequency is 5.22 eV at 2° from a, 5.21 along b and 3.85 at 2° from the normal to the ab plane, with a root mean square of 4.80. On their own k-mesh, these sums have 0.36 states per eV and atom at the Fermi level.", "The resistivity times λ is 11.7 × 10⁻¹⁶ Ω m² at 4° from a, 11.8 along b and 17.5 at 4° from the normal to the ab plane, with a harmonic mean of 13.2."]}, "run_times": {"this_property": ["r²SCAN single point with band energies, 13 runs (24 atoms, 160 k-points): from 20 s (bands at 70 k-points) to 2.3 min (bands at 996 k-points) on 16 vCPUs (AMD EPYC), summing to 14 min.", "BoltzTraP2, band interpolation and Boltzmann transport, 4 runs (24 atoms, 9 bands): from 4 s (70 irreducible k-points) to 10 s (1,411 irreducible k-points) on 4 vCPUs (AMD EPYC), summing to 25 s.", "BoltzTraP2, band interpolation and Boltzmann transport (24 atoms, 9 bands, 3,984 irreducible k-points): 39 s on 32 vCPUs (AMD EPYC).", "Together these used 4.1 vCPU-hours."]}}